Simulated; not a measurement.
{"formula": "Cs3(B12H12)Br", "space_group": "R-3m", "property": "band gap", "method": {"name": "HSE06, without phonons or spin–orbit coupling, but for the values that name the coupling", "program": "dft"}, "notes": ["The change that spin–orbit coupling makes to the gap is from HSE06 made self-consistent with it.", "Coordinates of k are in the reciprocal axes of the conventional cell."], "structure": {"cell": {"a": 10.498, "c": 11.839}, "sites": [["Cs", "9d", 0.5, 0, 0.5], ["B", "18h", 0.0564, 0.9436, 0.3866], ["B", "18h", 0.0912, 0.9088, 0.5269], ["H", "18h", 0.0966, 0.9034, 0.3067], ["H", "18h", 0.1559, 0.8441, 0.5469], ["Br", "3a", 0, 0, 0]], "relaxed_in": "r²SCAN", "starting_structure": "a calculated one from the Materials Project"}, "values": {"band_gap_eV": 6.05, "gap_type": "direct", "valence_top_at": "Γ", "conduction_bottom_at": "Γ", "least_direct_gap_eV": 6.05, "band_gap_with_spin_orbit_eV": 5.92, "least_direct_gap_with_spin_orbit_eV": 5.92}, "ground_state": {"method": "r²SCAN", "program": "dft", "energy_above_hull_meV_per_atom": 0, "band_gap_eV": 5.4, "magnetic_order": "none"}, "notes_on_the_results": {"notes": ["The valence bands are as high at the zone-boundary point k = (0.5, 0, 0.5), to within 0.01 eV."], "on_the_method": {"known_error": "In our tests on 19 halides to which it gave over 6 eV, HSE06 was 2 eV narrower than the measured gap on average."}}, "run_times": {"this_property": ["HSE06 single point with band energies (28 atoms, 3×3×3 k-mesh, bands at 4 k-points): 23 s on 16 vCPUs (AMD EPYC).", "r²SCAN+SOC single point with band energies (28 atoms, 3×3×3 k-mesh, with a search for the band edges over many further k-points): 10 s on 16 vCPUs (AMD EPYC).", "HSE06+SOC single point with band energies (28 atoms, 3×3×3 k-mesh, bands at 1 k-point): 2.4 min on 16 vCPUs (AMD EPYC).", "Together these used 47 vCPU-minutes."]}}